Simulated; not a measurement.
{"formula": "YBiFe6(BO3)8", "space_group": "P2", "property": "band gap and magnetic moments under pressure", "method": {"name": "r²SCAN+U (U = 2.5 eV on Fe), from cells of slightly less and more volume with the shape and atoms relaxed, at 0 K", "program": "dft", "known_error": "In our tests of r²SCAN on nine mostly stiff crystals without moments, the gap's dE/d ln V was on average 1.0 eV from the measured one and its dE/dP 7 meV per GPa, though a soft crystal's error per GPa can be many times that, and those tests say nothing of a magnet's slopes."}, "notes": ["The slopes leave out spin–orbit coupling, which can change them.", "The remaining notes are on the crystal's structure and ground state.", "In our tests on oxides, the gap in r²SCAN with a U missed measured ones by 0.5 eV on average, and was about as often too wide as too narrow.", "r²SCAN+U can choose the wrong magnetic order, or give one to a crystal that really has none."], "caution": "Some of these results are doubtful; see the notes after them.", "values": {"gap_slope_with_pressure_meV_per_GPa": null, "gap_slope_with_log_volume_eV": null, "least_direct_gap_slope_with_log_volume_eV": null, "log_moment_slope_with_log_volume": 0.04, "hydrostatic_bulk_modulus_GPa": 171}, "structure": {"cell": {"a": 6.086, "b": 9.588, "c": 7.5, "beta": 112.95}, "sites": [["Y", "1a", 0, 0.0017, 0], ["Bi", "1b", 0, 0.5003, 0.5], ["Fe", "1a", 0, 0.4521, 0], ["Fe", "1b", 0, 0.9517, 0.5], ["Fe", "2e", 0.4491, 0.2744, 0.2734], ["Fe", "2e", 0.4528, 0.7767, 0.7756], ["B", "1c", 0.5, 0.0519, 0], ["B", "1c", 0.5, 0.5008, 0], ["B", "1d", 0.5, 0.0012, 0.5], ["B", "1d", 0.5, 0.5516, 0.5], ["B", "2e", 0.0513, 0.7284, 0.2234], ["B", "2e", 0.0503, 0.2226, 0.726], ["O", "1c", 0.5, 0.6446, 0], ["O", "1c", 0.5, 0.9086, 0], ["O", "1d", 0.5, 0.1448, 0.5], ["O", "1d", 0.5, 0.4088, 0.5], ["O", "2e", 0.0239, 0.0803, 0.7142], ["O", "2e", 0.0345, 0.5856, 0.2091], ["O", "2e", 0.0914, 0.2971, 0.2038], ["O", "2e", 0.0931, 0.7971, 0.7037], ["O", "2e", 0.204, 0.8066, 0.1692], ["O", "2e", 0.2091, 0.2949, 0.6723], ["O", "2e", 0.3558, 0.4287, 0.0711], ["O", "2e", 0.3569, 0.9297, 0.5727], ["O", "2e", 0.3659, 0.1176, 0.0858], ["O", "2e", 0.3745, 0.6201, 0.5908]], "relaxed_in": "r²SCAN+U (U = 2.5 eV on Fe)", "starting_structure": "a calculated one from the Materials Project"}, "ground_state": {"method": "r²SCAN+U", "program": "dft", "energy_above_hull_meV_per_atom": 15, "band_gap_eV": 2.58, "band_gap_with_spin_orbit_eV": 2.5, "magnetic_order": "antiferromagnetic"}, "notes_on_the_results": {"notes": ["With 2% less and more volume (steps of 0.02 in ln V), and the shape and atoms relaxed, in the same magnetic order, the pressure changes by +3.56 and −3.28 GPa, which is a bulk modulus of 171 GPa. Each 1% of volume changes a by 0.27%, b by 0.20% and c by 0.39%, and the angles too.", "The r²SCAN+U gap changes by +26 meV when squeezed and by −36 meV when stretched. Those make no single slope. The squeezed side alone gives a dE/d ln V of −1.30 eV and the stretched side −1.82, and neither counts as a result.", "The least direct gap is given no slope, since the cell folds the bands of a smaller one.", "The integral of the spin density's size, which is 0.71 μB per atom, changes by −0.07% when squeezed and by +0.07% when stretched, so d ln m/d ln V is 0.04."]}, "run_times": {"this_property": ["r²SCAN+U relaxation in a fixed cell, 7 runs (80 atoms, 54 k-points, spin-polarised): from 1.9 min (2 steps) to 4.5 min (5 steps) on 16 vCPUs (AMD EPYC), summing to 24 min.", "r²SCAN+U single point with band energies, 3 runs (80 atoms, 54 k-points, bands at 24 k-points, spin-polarised): 2.0 to 2.3 min each on 16 vCPUs (AMD EPYC), summing to 6.5 min.", "Together these used 8.0 vCPU-hours."]}}